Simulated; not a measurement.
{"formula": "Ca2CuAuAs2", "space_group": "P-6m2", "property": "Mössbauer parameters", "of": {"nucleus": "197Au"}, "method": {"name": "r²SCAN", "program": "dft", "known_error": "Those of linear gold(I) were 11 to 38% too small, and those of square-planar gold(III) up to 1.9 mm/s off, most of all where the measured one is near zero."}, "notes": ["Spin–orbit coupling is left out, which can move the gradients at and beside Au. In our tests it moved some heavy elements' by next to nothing, and Bi's in Bi₂Se₃ by over half.", "The line was fitted to shifts from −1.47 to +2.45 mm/s, so one outside that range may be further off."], "structure": {"cell": {"a": 4.307, "c": 7.938}, "sites": [["Ca", "2g", 0, 0, 0.247], ["Cu", "1c", "1/3", "2/3", 0], ["Au", "1f", "2/3", "1/3", 0.5], ["As", "1d", "1/3", "2/3", 0.5], ["As", "1e", "2/3", "1/3", 0]], "relaxed_in": "r²SCAN", "starting_structure": "a calculated one from the Open Quantum Materials Database"}, "values": {"sites": {"Au": {"isomer_shift_mm_per_s": null, "quadrupole_splitting_mm_per_s": 5.31, "Vzz_1e21_V_per_m2": 50.1, "asymmetry": 0, "Vzz_axis": "along c"}}}, "ground_state": {"method": "r²SCAN", "program": "dft", "energy_above_hull_meV_per_atom": 27, "magnetic_order": "none"}, "notes_on_the_results": {"notes": ["The parameters are for atoms at rest. Velocities are for the γ ray of 77.3 keV. The splitting has the sign of eQVzz, for the ground level's tabulated quadrupole moment Q of +547 mb (Stone, IAEA, INDC(NDS)-0833, 2021).", "At Au the isomer shift comes out as +3.56 mm/s.", "By Löwdin's projections in the DFT code, Au's d orbitals hold 9.64 electrons, and dxy + dx²−y² − (dxz + dyz)/2 − dz² is −0.07, with z along the axis of Vzz. These counts move charge from anions to cations, so they compare only between sites with like neighbours, and to about 0.03 electron. A positive imbalance makes Vzz more positive, but uneven p orbitals, which aren't counted, often outweigh it.", "The isomer shift is against a source in Pt, from the density at the nucleus by a straight line that is fitted to the measured shifts of 12 sites. It misses those by nearly a fifth of their range, so the shift isn't given as a value."]}, "run_times": {"this_property": ["r²SCAN single point with electric field gradients (6 atoms, 3,971 k-points): 91 s on 4 vCPUs (Intel Xeon).", "r²SCAN single point with electric field gradients on a coarser k-mesh as a check (6 atoms, 1,800 k-points): 63 s on 4 vCPUs (Intel Xeon).", "r²SCAN single point (6 atoms, 1,008 k-points): 54 s on 4 vCPUs (Intel Xeon).", "Together these used 14 vCPU-minutes."]}}